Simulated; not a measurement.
{"formula": "Rb2HgAcF8", "space_group": "P-1", "property": "magnetic ground state among collinear orders", "method": {"name": "r²SCAN", "program": "dft", "known_error": "On insulators without a U in our tests, it told rightly whether a magnet has a net moment or is an antiferromagnet in 124 of 135, missed measured ordered moments by 0.4 μB on average, and gave an order to 9 of 22 that really have none."}, "notes": ["The moments are spins alone, and a site's is that within a sphere whose radius is about 0.4 of its atom's shortest bond.", "A label such as F2 counts that element's sites, in the structure's order.", "The values with spin–orbit coupling rest on a further run, with no atom moved and the spins started along c. All the others leave it out."], "caution": "Some of these results are doubtful; see the notes after them.", "values": {"magnetic_order": "ferromagnetic", "kind_of_order_is_decided_in_this_method": false, "net_moment_μB_per_formula_unit": 1.0, "magnetisation_T": 0.052, "site_moments_μB": {"Hg": 0.32, "F2": 0.16, "F3": 0.17}, "with_spin_orbit": {"sizes_of_spin_moments_μB": {"Hg": 0.32, "F": {"from": 0.0, "to": 0.16}}, "net_spin_moment_μB_per_formula_unit": 0.97}, "without_it_on_the_same_k_points": {"sizes_of_spin_moments_μB": {"Hg": 0.32, "F": {"from": 0.0, "to": 0.17}}, "net_spin_moment_μB_per_formula_unit": 1.0}, "list_of_orders": [{"order": "spins opposed in none of the Hg–Hg pairs at 4.22 Å, all at 6.48 Å and all at 8.21 Å", "energy_meV_per_magnetic_atom": 0.0}, {"order": "spins opposed in none of the Hg–Hg pairs at 4.22 Å, none at 6.48 Å and all at 8.21 Å", "energy_meV_per_magnetic_atom": 0.0}, {"order": "spins opposed in none of the Hg–Hg pairs at 4.22 Å, all at 6.48 Å and none at 8.21 Å", "energy_meV_per_magnetic_atom": 0.0}, {"order": "parallel spins", "energy_meV_per_magnetic_atom": 0}, {"order": "spins opposed in all of the Hg–Hg pairs at 4.22 Å, all at 6.48 Å and none at 8.21 Å", "energy_meV_per_magnetic_atom": 0.7}]}, "structure": {"cell": {"a": 4.224, "b": 6.479, "c": 8.208, "alpha": 86.42, "beta": 89.37, "gamma": 86.14}, "sites": [["Rb", "2i", 0.4994, 0.5001, 0.7612], ["Hg", "1a", 0, 0, 0], ["Ac", "1b", 0, 0, 0.5], ["F", "2i", 0.0333, 0.2287, 0.256], ["F", "2i", 0.0457, 0.1839, 0.7788], ["F", "2i", 0.4075, 0.8109, 0.9851], ["F", "2i", 0.4917, 0.2127, 0.5196]], "relaxed_in": "r²SCAN", "starting_structure": "a calculated one from the Alexandria database"}, "ground_state": {"method": "r²SCAN", "program": "dft", "energy_above_hull_meV_per_atom": 59}, "notes_on_the_results": {"notes": ["By their coarse meshes of k-points, the list's energies can be several meV off.", "The lowest orders that were compared lie within 1 meV per magnetic atom of each other, so in this method the crystal would order only below about 10 K, if at all, unless other pairs of spins couple more strongly.", "The magnetic order is undecided, since the lowest states are too close to rank with confidence. One of them has opposed spins and no net moment, and the values are for another.", "This is the lowest state found from nine collinear starts. The list's distances and energies, per Hg, are from rougher runs with fewer k-points, on the structure relaxed from parallel spins. With the full k-points, and relaxed only where that promised a gain, the best other state lies within 0.1 meV per Hg of it. In the rougher runs, an opposed order at +0.7 meV per Hg has a gap in r²SCAN that is 0.06 eV wider than parallel spins'. The list leaves out further states, from +0.7 up.", "At its size, the gap in r²SCAN is typically 20 to 40% too narrow, by our tests, and can be under half the real one."]}}